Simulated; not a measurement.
{"material": "amorphous Al₀.₇Ti₀.₃O₁.₆₅ on AlGaAs₂", "family": "amorphous insulators on silicon, germanium and other cubic channels", "design": {"channel": "AlGaAs2", "host": "Al", "guest": "Ti", "share": 0.3, "nitrogen": 0}, "what": "one periodic stack of amorphous Al₀.₇Ti₀.₃O₁.₆₅ and AlGaAs₂(001), with two interfaces", "formula": "Al64Ga24Ti17As40O106", "method": "A stack is periodic, with two abrupt interfaces on AlGaAs₂(001), and has no native oxide, interlayer, hydrogen or fixed charge. Both of the channel's faces end in Al and Ga. The insulator has just enough extra anions to take the electrons of the faces' cut bonds. The channel is an unstrained, ordered cell of eight atoms, and not a random alloy. The insulator was melted and quenched between the faces by the learned potential PET-MAD, with every mass set to 25 u, under restraints that keep the channel whole, its back bonds free of anions, the anions apart and the film unpolarised. Then r²SCAN relaxed it for up to about eight steps at one k-point, with the channel's inner planes held, and lined up the two sides by the potentials at their atoms. The insulator's edges are medians over 6 cells of the glass alone, which PET-MAD quenched and r²SCAN relaxed. They are from PBE0 with 1/ε∞ of exact exchange, in one snapshot of PET-MAD's zero-point and 300 K vibrations. The channel's edges are HSE06's at r²SCAN's lattice, with the valence edge raised as spin–orbit coupling raises r²SCAN's. The code is our DFT code, but for the channel's lattice and spin–orbit shift and the glass's ε∞, which are VASP's.", "check_against_measurements": {"summary": "This method failed its check, against internal photoemission from one group on 12 channels and photoemission from seven groups on silicon. Between channels, a change in the insulator's conduction edge over the channel's valence edge was 0.68 eV off (root mean square), where 0.5 was allowed and predicting no change gives 0.70. A change of insulator was 0.69 eV off for electrons, against 0.64, and 0.87 for holes, against 0.92. Without silica, both were about twice as far off as predicting no change. Against internal photoemission, the conduction edges of insulators other than silica lay 0.5 eV too low on silicon, on average, and 0.5 eV too high on germanium. Barriers for holes were 0.7 eV too high on average, and Al₂O₃'s and HfO₂'s on silicon 0.9 to 2.3 eV too high. Nine of the alloy channels weren't compared, SiGe among them. The channel's gap, which the barrier for electrons subtracts, is unchecked, as are the density, the permittivity and the bonds.", "properties": {}}, "caveats": ["The potential feels no long-range field, and it sets where the ions near the interface end up, and so the interface's dipole. Melting eight pairs again in r²SCAN moved their mean barriers by up to 0.7 eV, and the standard errors leave that out.", "A stack has a gap if r²SCAN gives it over 0.3 eV at its one k-point. The others are averaged in, and the mean is unsound if they are the majority.", "By our own rule, a cell is partly crystallised if its cations' strongest Bragg peak is over half a perfect crystal's. Glassy ones have 0.15 to 0.4 of it, and some lie between.", "The hybrid's gaps of these glasses can miss those of real films by about 2 eV either way. Silica's is 9.9 eV against a measured 8.9 (Afanas'ev and Stesmans, 2000)."], "this_stack": {"electron_barrier_ev": 0.635, "hole_barrier_ev": 3.689, "r2scan_gap_at_one_k_point_ev": 1.239}, "mean_of_all_stacks": {"electron_barrier_ev": 0.657, "hole_barrier_ev": 3.669, "percent_with_a_gap": 100.0}, "partly_crystallised": false, "strongest_bragg_peak_of_the_cations": 0.244, "mean_atom_of_the_channel_faces": {"bonds_to_insulator_anions": 2.125, "bonds_to_insulator_cations": 0.562, "bonds_along_the_face": 0.0, "share_with_under_four_bonds": 0.0}, "largest_force_left_ev_angstrom": 0.334, "quench_ps": 14.1, "structure_from_learned_potential": {"lattice_angstrom": [[11.347, 0.0, 0.0], [0.0, 11.347, 0.0], [0.0, 0.0, 31.32]], "sites_fractional": [["Al", 0.0313, 0.0179, 0.4502], ["Ga", 0.2407, 0.2302, 0.4445], ["Al", 0.044, 0.5382, 0.446], ["Ga", 0.2705, 0.7482, 0.4555], ["Al", 0.4672, 0.9721, 0.4548], ["Ga", 0.7538, 0.2593, 0.4643], ["Al", 0.5444, 0.5409, 0.4557], ["Ga", 0.7596, 0.7434, 0.445], ["As", 0.1284, 0.3766, 0.4048], ["As", 0.382, 0.1153, 0.4047], ["As", 0.134, 0.8728, 0.4077], ["As", 0.3927, 0.6293, 0.4078], ["As", 0.6317, 0.3784, 0.4134], ["As", 0.8749, 0.1305, 0.4134], ["As", 0.625, 0.8802, 0.4102], ["As", 0.8889, 0.6264, 0.4025], ["Al", 0.9972, 0.2513, 0.363], ["Ga", 0.2497, 0.9978, 0.3611], ["Al", 0.0084, 0.7586, 0.3608], ["Ga", 0.2587, 0.504, 0.3627], ["Al", 0.5055, 0.2534, 0.3644], ["Ga", 0.7524, 0.0065, 0.3645], ["Al", 0.5052, 0.7553, 0.3615], ["Ga", 0.7514, 0.4979, 0.3631], ["As", 0.1246, 0.125, 0.317], ["As", 0.3754, 0.375, 0.317], ["As", 0.1246, 0.625, 0.317], ["As", 0.3754, 0.875, 0.317], ["As", 0.6246, 0.125, 0.317], ["As", 0.8754, 0.375, 0.317], ["As", 0.6246, 0.625, 0.317], ["As", 0.8754, 0.875, 0.317], ["Al", 0.0, 0.0, 0.2717], ["Ga", 0.25, 0.25, 0.2717], ["Al", 0.0, 0.5, 0.2717], ["Ga", 0.25, 0.75, 0.2717], ["Al", 0.5, 0.0, 0.2717], ["Ga", 0.75, 0.25, 0.2717], ["Al", 0.5, 0.5, 0.2717], ["Ga", 0.75, 0.75, 0.2717], ["As", 0.1246, 0.375, 0.2264], ["As", 0.3754, 0.125, 0.2264], ["As", 0.1246, 0.875, 0.2264], ["As", 0.3754, 0.625, 0.2264], ["As", 0.6246, 0.375, 0.2264], ["As", 0.8754, 0.125, 0.2264], ["As", 0.6246, 0.875, 0.2264], ["As", 0.8754, 0.625, 0.2264], ["Al", 0.0, 0.25, 0.1812], ["Ga", 0.25, 0.0, 0.1812], ["Al", 0.0, 0.75, 0.1812], ["Ga", 0.25, 0.5, 0.1812], ["Al", 0.5, 0.25, 0.1812], ["Ga", 0.75, 0.0, 0.1812], ["Al", 0.5, 0.75, 0.1812], ["Ga", 0.75, 0.5, 0.1812], ["As", 0.1246, 0.125, 0.1359], ["As", 0.3754, 0.375, 0.1359], ["As", 0.1246, 0.625, 0.1359], ["As", 0.3754, 0.875, 0.1359], ["As", 0.6246, 0.125, 0.1359], ["As", 0.8754, 0.375, 0.1359], ["As", 0.6246, 0.625, 0.1359], ["As", 0.8754, 0.875, 0.1359], ["Al", 0.0026, 0.9971, 0.0889], ["Ga", 0.2471, 0.2524, 0.0892], ["Al", 0.0032, 0.4999, 0.0864], ["Ga", 0.2469, 0.7536, 0.0893], ["Al", 0.4979, 0.0032, 0.0899], ["Ga", 0.7528, 0.248, 0.091], ["Al", 0.4929, 0.508, 0.0935], ["Ga", 0.7561, 0.7492, 0.0883], ["As", 0.1277, 0.371, 0.0384], ["As", 0.3765, 0.1303, 0.0432], ["As", 0.1113, 0.8587, 0.0439], ["As", 0.3836, 0.6334, 0.0449], ["As", 0.6152, 0.3767, 0.0536], ["As", 0.8802, 0.134, 0.0426], ["As", 0.6237, 0.8799, 0.0446], ["As", 0.8865, 0.6323, 0.039], ["Al", 0.0279, 0.2192, 0.9908], ["Ga", 0.2306, 0.003, 0.0093], ["Al", 0.9455, 0.76, 0.97], ["Ga", 0.2663, 0.5042, 0.9991], ["Al", 0.4857, 0.2836, 0.0024], ["Ga", 0.7613, 0.9949, 0.0022], ["Al", 0.5298, 0.7342, 0.9979], ["Ga", 0.7259, 0.5113, 0.0117], ["O", 0.6243, 0.1263, 0.6707], ["O", 0.739, 0.4578, 0.9553], ["O", 0.6154, 0.5302, 0.6425], ["O", 0.5033, 0.9701, 0.7988], ["O", 0.531, 0.0617, 0.5851], ["O", 0.4309, 0.6803, 0.8334], ["Ti", 0.0361, 0.3319, 0.8002], ["O", 0.1329, 0.1241, 0.4708], ["O", 0.7909, 0.2528, 0.8859], ["O", 0.6702, 0.6208, 0.4717], ["O", 0.9244, 0.6775, 0.6235], ["Al", 0.8989, 0.6101, 0.8782], ["Al", 0.5566, 0.3903, 0.7675], ["O", 0.0104, 0.319, 0.6599], ["O", 0.9909, 0.9773, 0.5032], ["Al", 0.4041, 0.926, 0.9294], ["Al", 0.924, 0.0676, 0.7859], ["Al", 0.6044, 0.2733, 0.6908], ["Al", 0.1135, 0.9082, 0.7889], ["Al", 0.3697, 0.9481, 0.5333], ["Ti", 0.2072, 0.3365, 0.5813], ["O", 0.2486, 0.941, 0.6334], ["Al", 0.7086, 0.668, 0.5252], ["Ti", 0.1362, 0.6068, 0.8315], ["O", 0.1416, 0.6445, 0.4637], ["Ti", 0.1343, 0.6184, 0.5289], ["O", 0.933, 0.3208, 0.7577], ["Al", 0.117, 1.0, 0.9317], ["O", 0.0058, 0.4698, 0.5756], ["Al", 0.8415, 0.9533, 0.9199], ["Al", 0.1851, 0.0424, 0.6013], ["O", 0.0352, 0.0561, 0.5802], ["Ti", 0.6119, 0.1436, 0.9202], ["O", 0.4272, 0.5641, 0.9112], ["O", 0.8027, 0.5309, 0.7486], ["O", 0.1019, 0.3012, 0.8593], ["O", 0.838, 0.4999, 0.6638], ["Al", 0.0213, 0.9725, 0.7021], ["O", 0.9868, 0.2687, 0.9398], ["O", 0.6443, 0.6402, 0.9821], ["Ti", 0.424, 0.6745, 0.5504], ["O", 0.9603, 0.9189, 0.8066], ["O", 0.1077, 0.0993, 0.6908], ["O", 0.8942, 0.6783, 0.8253], ["O", 0.7833, 0.5103, 0.8807], ["O", 0.7231, 0.9331, 0.6427], ["O", 0.3475, 0.3057, 0.4786], ["Ti", 0.9923, 0.1977, 0.889], ["Ti", 0.6524, 0.9611, 0.7829], ["O", 0.7603, 0.1187, 0.5644], ["O", 0.7281, 0.0431, 0.9423], ["O", 0.8223, 0.3391, 0.6018], ["O", 0.8446, 0.3209, 0.5126], ["Al", 0.3667, 0.0378, 0.8033], ["Ti", 0.3699, 0.405, 0.5206], ["O", 0.3554, 0.1648, 0.8361], ["O", 0.4721, 0.5305, 0.7595], ["O", 0.132, 0.7345, 0.7938], ["O", 0.1403, 0.6625, 0.6769], ["Al", 0.409, 0.5365, 0.8117], ["O", 0.1711, 0.2901, 0.7766], ["O", 0.4857, 0.2864, 0.7319], ["O", 0.1974, 0.6458, 0.5875], ["O", 0.3649, 0.7062, 0.654], ["O", 0.2406, 0.0337, 0.5465], ["O", 0.0682, 0.8099, 0.9382], ["O", 0.7733, 0.2558, 0.6983], ["O", 0.4682, 0.7961, 0.952], ["O", 0.1072, 0.0883, 0.9808], ["Al", 0.0975, 0.0992, 0.5275], ["O", 0.2512, 0.2688, 0.6974], ["Ti", 0.7126, 0.5626, 0.6882], ["Al", 0.1449, 0.681, 0.9192], ["O", 0.5728, 0.7189, 0.5423], ["Ti", 0.631, 0.8323, 0.6873], ["Al", 0.8712, 0.2745, 0.6506], ["O", 0.5044, 0.0143, 0.5075], ["O", 0.2224, 0.4552, 0.5338], ["O", 0.9875, 0.6753, 0.7313], ["O", 0.3513, 0.3186, 0.8906], ["O", 0.2102, 0.4306, 0.6259], ["O", 0.6358, 0.6871, 0.8965], ["Al", 0.5875, 0.0195, 0.6327], ["Ti", 0.415, 0.6279, 0.7129], ["O", 0.0507, 0.5891, 0.8848], ["O", 0.5899, 0.2241, 0.9684], ["O", 0.1986, 0.5917, 0.9584], ["O", 0.1157, 0.8773, 0.7321], ["Al", 0.7265, 0.3838, 0.9058], ["O", 0.7814, 0.5795, 0.5618], ["O", 0.8664, 0.1137, 0.644], ["O", 0.4929, 0.3224, 0.6526], ["Al", 0.8472, 0.828, 0.8276], ["O", 0.8599, 0.8878, 0.9717], ["Ti", 0.8759, 0.5223, 0.6025], ["Al", 0.4741, 0.2725, 0.8544], ["Al", 0.7421, 0.2834, 0.5557], ["O", 0.3903, 0.8352, 0.5727], ["O", 0.9688, 0.0372, 0.9101], ["O", 0.013, 0.4966, 0.4971], ["Al", 0.724, 0.6067, 0.9325], ["O", 0.3021, 0.6986, 0.7403], ["Al", 0.1478, 0.7222, 0.7343], ["Al", 0.3669, 0.8481, 0.6303], ["O", 0.4811, 0.3945, 0.8189], ["O", 0.7207, 0.8285, 0.7955], ["O", 0.2941, 0.6871, 0.5137], ["O", 0.3513, 0.8877, 0.4784], ["O", 0.4108, 0.8596, 0.8793], ["Al", 0.3224, 0.797, 0.84], ["O", 0.8059, 0.7817, 0.5027], ["O", 0.2636, 0.9533, 0.9504], ["O", 0.9258, 0.1945, 0.8259], ["Al", 0.2401, 0.2263, 0.8691], ["O", 0.0229, 0.5032, 0.8011], ["Al", 0.9845, 0.3763, 0.5298], ["Al", 0.4348, 0.4158, 0.9224], ["Al", 0.133, 0.2363, 0.6633], ["Al", 0.7724, 0.0759, 0.6906], ["O", 0.5035, 0.8991, 0.6543], ["Al", 0.8414, 0.8208, 0.6312], ["O", 0.0865, 0.0691, 0.777], ["O", 0.5981, 0.1733, 0.8553], ["O", 0.3667, 0.3185, 0.5704], ["O", 0.7611, 0.0768, 0.7992], ["O", 0.7573, 0.7315, 0.672], ["O", 0.8688, 0.6697, 0.9314], ["O", 0.8932, 0.0384, 0.7277], ["O", 0.5664, 0.7013, 0.7102], ["Ti", 0.4846, 0.7028, 0.8949], ["Ti", 0.2471, 0.5931, 0.6367], ["O", 0.486, 0.0546, 0.9244], ["Ti", 0.5237, 0.4336, 0.6092], ["O", 0.1983, 0.1936, 0.6144], ["O", 0.3548, 0.4978, 0.6852], ["O", 0.811, 0.8681, 0.8778], ["O", 0.0847, 0.2586, 0.5395], ["O", 0.3962, 0.392, 0.9765], ["Ti", 0.1946, 0.1569, 0.7425], ["Al", 0.7908, 0.3697, 0.7446], ["O", 0.1582, 0.1147, 0.894], ["Al", 0.9301, 0.8482, 0.5297], ["O", 0.6473, 0.2157, 0.5071], ["O", 0.8676, 0.8924, 0.5802], ["O", 0.3235, 0.082, 0.7524], ["O", 0.2582, 0.5185, 0.8202], ["O", 0.4189, 0.5501, 0.5878], ["Al", 0.9901, 0.7025, 0.6746], ["Al", 0.6087, 0.0941, 0.5394], ["O", 0.6974, 0.3196, 0.7887], ["O", 0.6472, 0.4193, 0.7166], ["O", 0.6118, 0.3669, 0.5702], ["O", 0.26, 0.9208, 0.8136], ["Al", 0.88, 0.0493, 0.5924], ["O", 0.0374, 0.7392, 0.5337], ["O", 0.4696, 0.5265, 0.5039], ["Al", 0.3815, 0.3458, 0.6936], ["O", 0.2185, 0.7203, 0.8714], ["Al", 0.7437, 0.2124, 0.8307], ["Al", 0.9187, 0.6, 0.7746], ["O", 0.5692, 0.3565, 0.9004], ["O", 0.9614, 0.8619, 0.667], ["O", 0.6717, 0.9566, 0.7227]]}, "structure_after_r2scan": {"lattice_angstrom": [[11.347, 0.0, 0.0], [0.0, 11.347, 0.0], [0.0, 0.0, 31.32]], "sites_fractional": [["Al", 0.0213, 0.0147, 0.4528], ["Ga", 0.2309, 0.2216, 0.4446], ["Al", 0.0344, 0.5286, 0.449], ["Ga", 0.2607, 0.7428, 0.4582], ["Al", 0.4613, 0.9698, 0.4571], ["Ga", 0.7444, 0.2567, 0.4612], ["Al", 0.5391, 0.5358, 0.4555], ["Ga", 0.7526, 0.7428, 0.4459], ["As", 0.1255, 0.3738, 0.4061], ["As", 0.3773, 0.1115, 0.4056], ["As", 0.1281, 0.8702, 0.4101], ["As", 0.3862, 0.6275, 0.4095], ["As", 0.6259, 0.3769, 0.4118], ["As", 0.8693, 0.1266, 0.4133], ["As", 0.6198, 0.8797, 0.4113], ["As", 0.8843, 0.6241, 0.4047], ["Al", 0.995, 0.2488, 0.3632], ["Ga", 0.246, 0.9936, 0.3616], ["Al", 0.0049, 0.755, 0.3616], ["Ga", 0.2558, 0.5018, 0.363], ["Al", 0.5011, 0.25, 0.364], ["Ga", 0.7496, 0.003, 0.3639], ["Al", 0.5012, 0.7521, 0.3623], ["Ga", 0.7495, 0.4971, 0.3627], ["As", 0.1246, 0.125, 0.317], ["As", 0.3754, 0.375, 0.317], ["As", 0.1246, 0.625, 0.317], ["As", 0.3754, 0.875, 0.317], ["As", 0.6246, 0.125, 0.317], ["As", 0.8754, 0.375, 0.317], ["As", 0.6246, 0.625, 0.317], ["As", 0.8754, 0.875, 0.317], ["Al", 0.0, 0.0, 0.2717], ["Ga", 0.25, 0.25, 0.2717], ["Al", 0.0, 0.5, 0.2717], ["Ga", 0.25, 0.75, 0.2717], ["Al", 0.5, 0.0, 0.2717], ["Ga", 0.75, 0.25, 0.2717], ["Al", 0.5, 0.5, 0.2717], ["Ga", 0.75, 0.75, 0.2717], ["As", 0.1246, 0.375, 0.2264], ["As", 0.3754, 0.125, 0.2264], ["As", 0.1246, 0.875, 0.2264], ["As", 0.3754, 0.625, 0.2264], ["As", 0.6246, 0.375, 0.2264], ["As", 0.8754, 0.125, 0.2264], ["As", 0.6246, 0.875, 0.2264], ["As", 0.8754, 0.625, 0.2264], ["Al", 0.0, 0.25, 0.1812], ["Ga", 0.25, 0.0, 0.1812], ["Al", 0.0, 0.75, 0.1812], ["Ga", 0.25, 0.5, 0.1812], ["Al", 0.5, 0.25, 0.1812], ["Ga", 0.75, 0.0, 0.1812], ["Al", 0.5, 0.75, 0.1812], ["Ga", 0.75, 0.5, 0.1812], ["As", 0.1246, 0.125, 0.1359], ["As", 0.3754, 0.375, 0.1359], ["As", 0.1246, 0.625, 0.1359], ["As", 0.3754, 0.875, 0.1359], ["As", 0.6246, 0.125, 0.1359], ["As", 0.8754, 0.375, 0.1359], ["As", 0.6246, 0.625, 0.1359], ["As", 0.8754, 0.875, 0.1359], ["Al", 0.0007, 0.9987, 0.089], ["Ga", 0.2481, 0.2509, 0.0891], ["Al", 0.9999, 0.5015, 0.0883], ["Ga", 0.2418, 0.758, 0.0892], ["Al", 0.4964, 0.005, 0.0894], ["Ga", 0.7495, 0.2491, 0.091], ["Al", 0.4902, 0.5085, 0.0924], ["Ga", 0.7503, 0.7514, 0.0891], ["As", 0.1209, 0.3727, 0.0411], ["As", 0.3743, 0.1284, 0.0412], ["As", 0.104, 0.8604, 0.0429], ["As", 0.3707, 0.63, 0.0441], ["As", 0.6078, 0.3709, 0.0527], ["As", 0.8712, 0.1287, 0.0422], ["As", 0.6199, 0.8793, 0.0436], ["As", 0.8732, 0.625, 0.0424], ["Al", 0.0115, 0.2312, 0.9949], ["Ga", 0.2169, 0.0101, 0.0085], ["Al", 0.9357, 0.7321, 0.9757], ["Ga", 0.2674, 0.4835, 0.9994], ["Al", 0.4908, 0.2746, 0.9984], ["Ga", 0.7629, 0.9829, 0.9991], ["Al", 0.5129, 0.7372, 0.9987], ["Ga", 0.7111, 0.5113, 0.0113], ["O", 0.6147, 0.1223, 0.6801], ["O", 0.7085, 0.4575, 0.955], ["O", 0.5896, 0.5207, 0.6424], ["O", 0.4793, 0.9714, 0.8027], ["O", 0.5419, 0.0702, 0.5896], ["O", 0.4149, 0.6805, 0.8354], ["Ti", 0.0107, 0.3337, 0.8028], ["O", 0.1218, 0.1217, 0.4732], ["O", 0.7785, 0.2733, 0.8836], ["O", 0.6605, 0.6218, 0.4725], ["O", 0.9247, 0.6835, 0.6268], ["Al", 0.873, 0.6327, 0.8809], ["Al", 0.5465, 0.3934, 0.769], ["O", 0.0048, 0.3276, 0.6589], ["O", 0.9831, 0.974, 0.5062], ["Al", 0.3828, 0.9287, 0.9297], ["Al", 0.9002, 0.0713, 0.7839], ["Al", 0.5899, 0.2741, 0.6929], ["Al", 0.0949, 0.91, 0.7903], ["Al", 0.3601, 0.9476, 0.534], ["Ti", 0.2036, 0.339, 0.5831], ["O", 0.2423, 0.9457, 0.6373], ["Al", 0.6936, 0.672, 0.5254], ["Ti", 0.1164, 0.6026, 0.831], ["O", 0.1326, 0.6348, 0.468], ["Ti", 0.1166, 0.6076, 0.5313], ["O", 0.9233, 0.3092, 0.7562], ["Al", 0.1186, 0.058, 0.9288], ["O", 0.0168, 0.4944, 0.575], ["Al", 0.8591, 0.9337, 0.9202], ["Al", 0.1811, 0.0463, 0.604], ["O", 0.0323, 0.0567, 0.5826], ["Ti", 0.609, 0.1274, 0.9192], ["O", 0.4536, 0.5709, 0.9134], ["O", 0.8041, 0.526, 0.7395], ["O", 0.0478, 0.3384, 0.8628], ["O", 0.8136, 0.4732, 0.6513], ["Al", 0.0134, 0.9786, 0.7054], ["O", 0.9605, 0.2734, 0.9442], ["O", 0.6279, 0.643, 0.985], ["Ti", 0.4066, 0.6777, 0.5559], ["O", 0.9372, 0.9201, 0.8036], ["O", 0.0967, 0.1063, 0.6936], ["O", 0.875, 0.6714, 0.8196], ["O", 0.7472, 0.531, 0.8816], ["O", 0.7249, 0.9473, 0.6515], ["O", 0.3364, 0.2789, 0.4833], ["Ti", 0.9603, 0.2228, 0.8906], ["Ti", 0.6291, 0.9597, 0.789], ["O", 0.7617, 0.1169, 0.5584], ["O", 0.7308, 0.0201, 0.9356], ["O", 0.8552, 0.3413, 0.5853], ["O", 0.8377, 0.3189, 0.5062], ["Al", 0.3451, 0.0382, 0.8096], ["Ti", 0.3631, 0.3928, 0.519], ["O", 0.3454, 0.1685, 0.84], ["O", 0.4627, 0.5333, 0.7622], ["O", 0.1209, 0.7361, 0.7957], ["O", 0.1454, 0.6704, 0.678], ["Al", 0.3959, 0.5363, 0.8139], ["O", 0.1624, 0.2718, 0.7967], ["O", 0.4722, 0.2887, 0.7345], ["O", 0.1987, 0.6495, 0.5889], ["O", 0.3651, 0.7097, 0.6557], ["O", 0.236, 0.0373, 0.5491], ["O", 0.0742, 0.7259, 0.9547], ["O", 0.7655, 0.2676, 0.6935], ["O", 0.4439, 0.8018, 0.9544], ["O", 0.1104, 0.1184, 0.9813], ["Al", 0.0919, 0.1009, 0.5298], ["O", 0.2302, 0.2811, 0.7051], ["Ti", 0.6916, 0.556, 0.6823], ["Al", 0.1389, 0.6306, 0.9201], ["O", 0.5557, 0.7142, 0.5435], ["Ti", 0.6188, 0.821, 0.6882], ["Al", 0.863, 0.3067, 0.6439], ["O", 0.4978, 0.0117, 0.5107], ["O", 0.2205, 0.4501, 0.535], ["O", 0.9856, 0.6792, 0.7301], ["O", 0.3196, 0.3462, 0.883], ["O", 0.2083, 0.4322, 0.6274], ["O", 0.6308, 0.7273, 0.9027], ["Al", 0.5846, 0.0229, 0.6382], ["Ti", 0.408, 0.6271, 0.7155], ["O", 0.0235, 0.5816, 0.8822], ["O", 0.601, 0.2092, 0.9675], ["O", 0.2348, 0.5224, 0.9427], ["O", 0.1079, 0.88, 0.7339], ["Al", 0.6924, 0.3947, 0.9044], ["O", 0.7749, 0.5902, 0.5622], ["O", 0.8536, 0.1394, 0.6376], ["O", 0.4744, 0.3147, 0.6549], ["Al", 0.8404, 0.8213, 0.8283], ["O", 0.8729, 0.8772, 0.9731], ["Ti", 0.8795, 0.5413, 0.6005], ["Al", 0.4592, 0.2783, 0.8585], ["Al", 0.7407, 0.2796, 0.5498], ["O", 0.3794, 0.8407, 0.5757], ["O", 0.9686, 0.0412, 0.9109], ["O", 0.0044, 0.486, 0.5003], ["Al", 0.6975, 0.6107, 0.9336], ["O", 0.3001, 0.7073, 0.7432], ["Al", 0.1459, 0.7261, 0.7362], ["Al", 0.3603, 0.8532, 0.6331], ["O", 0.4728, 0.3959, 0.82], ["O", 0.6932, 0.8452, 0.8176], ["O", 0.2913, 0.6803, 0.5156], ["O", 0.344, 0.8862, 0.4805], ["O", 0.3863, 0.8603, 0.8802], ["Al", 0.2975, 0.7899, 0.8427], ["O", 0.793, 0.7853, 0.5045], ["O", 0.2409, 0.9712, 0.946], ["O", 0.9049, 0.1933, 0.8254], ["Al", 0.2143, 0.2586, 0.8555], ["O", 0.0109, 0.5003, 0.7956], ["Al", 0.9645, 0.3721, 0.5373], ["Al", 0.3859, 0.4341, 0.9227], ["Al", 0.1231, 0.2413, 0.6658], ["Al", 0.7758, 0.0976, 0.6848], ["O", 0.4987, 0.9011, 0.6558], ["Al", 0.8342, 0.8292, 0.6345], ["O", 0.0629, 0.0683, 0.7753], ["O", 0.5898, 0.1756, 0.8566], ["O", 0.3695, 0.3212, 0.5729], ["O", 0.7393, 0.0835, 0.7958], ["O", 0.7402, 0.7266, 0.665], ["O", 0.8475, 0.6534, 0.9386], ["O", 0.8761, 0.0445, 0.725], ["O", 0.5675, 0.6789, 0.7087], ["Ti", 0.4801, 0.7158, 0.8955], ["Ti", 0.2503, 0.5957, 0.6372], ["O", 0.4773, 0.0491, 0.9255], ["Ti", 0.5039, 0.4134, 0.6073], ["O", 0.1979, 0.1967, 0.6187], ["O", 0.3437, 0.4989, 0.6887], ["O", 0.8651, 0.8197, 0.8827], ["O", 0.0776, 0.2605, 0.5442], ["O", 0.39, 0.3775, 0.9764], ["Ti", 0.1774, 0.1632, 0.7477], ["Al", 0.7836, 0.369, 0.7411], ["O", 0.1356, 0.1585, 0.8876], ["Al", 0.9191, 0.846, 0.5321], ["O", 0.636, 0.2184, 0.5065], ["O", 0.8585, 0.8962, 0.5829], ["O", 0.3004, 0.0829, 0.7578], ["O", 0.2423, 0.5181, 0.8182], ["O", 0.4095, 0.5477, 0.5914], ["Al", 0.9985, 0.7152, 0.6747], ["Al", 0.6043, 0.0953, 0.5403], ["O", 0.69, 0.3256, 0.7869], ["O", 0.6321, 0.4211, 0.716], ["O", 0.6195, 0.3492, 0.5783], ["O", 0.2349, 0.9224, 0.8188], ["Al", 0.876, 0.0561, 0.5904], ["O", 0.0224, 0.7321, 0.5369], ["O", 0.4726, 0.5007, 0.5039], ["Al", 0.3672, 0.3469, 0.6969], ["O", 0.202, 0.7005, 0.8736], ["Al", 0.7294, 0.2176, 0.8294], ["Al", 0.9089, 0.5987, 0.7698], ["O", 0.5368, 0.3536, 0.9024], ["O", 0.9569, 0.8691, 0.6689], ["O", 0.6471, 0.9081, 0.7332]]}, "definitions": "The barrier for holes is the channel's valence edge less the insulator's, and that for electrons is the insulator's conduction edge less the channel's. By our own rule, the glass's valence edge passes over one filled level for every 20 anions, which in oxides usually puts it 0.2 to 0.7 eV under the highest, and with nitrogen can put it further. Its conduction edge passes over up to as many empty levels that are spread over fewer than ten atoms.", "run_times": ["r²SCAN and HSE06 on the channel's crystal in our DFT code (8 atoms): 41 s on 16 vCPUs (AMD EPYC).", "melt, quench and vibrations of the glass with PET-MAD, 6 runs (114 atoms): 2,612 to 3,048 s each on 4 vCPUs (AMD EPYC).", "r²SCAN relaxation of the glass in our DFT code, 6 runs (114 atoms): 104 to 600 s each on 16 vCPUs (AMD EPYC, Intel Xeon).", "levels of the glass in our DFT code, once with HSE06 and twice with dielectric-dependent PBE0, 6 runs (114 atoms): 201 to 953 s each on 16 vCPUs (AMD EPYC).", "melt and quench of the insulator on the channel with PET-MAD, 10 runs (251 atoms): 577 to 1,556 s each on 16 vCPUs (AMD EPYC, Intel Xeon).", "r²SCAN relaxation of the stack in our DFT code, 10 runs (251 atoms): 213 to 813 s each on 16 vCPUs (AMD EPYC, Intel Xeon)."]}